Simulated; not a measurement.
{"formula": "Ta3RhIr2", "space_group": "P4/mmm", "property": "electric field gradients and quadrupole couplings", "method": {"name": "r²SCAN", "program": "our DFT code", "known_error": "In our tests on 74 crystals, 83 quadrupole couplings of various elements lay typically 10% from the measured ones, and within 25% four times in five, though small ones can be far off."}, "notes": ["The gradients are for atoms at rest. Vzz is the tensor's principal value of largest size. A coupling is the size of eQVzz/h, for the isotope's tabulated quadrupole moment Q (Stone, IAEA, INDC(NDS)-0833, 2021). A site's number counts its element's sites in the structure's order. The gradients are calculated with harder PAW data than usual, which can change the gradients at elements other than Ir by about a tenth.", "Spin–orbit coupling is left out, which can move the gradients at and beside Ta and Ir. In our tests it moved some heavy elements' by next to nothing, and Bi's in Bi₂Se₃ by over half.", "The gradient at Ir is less sure than the known error says. In our repeats of gradients over 0.3 × 10²¹ V/m² that passed our other checks, our DFT code's and VASP's sizes differed by over a quarter at 17 of 48 sites of Ni and 12 of 44 of Ir, against 4% of all others."], "caution": "Some of these results are doubtful; see the notes after them.", "values": {"sites": {"Ta1": {"Vzz_1e21_V_per_m2": 3.02, "asymmetry": 0.0, "isotope": "181Ta", "quadrupole_coupling_size_MHz": 231, "highest_NQR_line_MHz": 49.6}, "Ta2": {"Vzz_1e21_V_per_m2": 1.32, "asymmetry": 0.0, "isotope": "181Ta", "quadrupole_coupling_size_MHz": 102, "highest_NQR_line_MHz": 21.8}, "Rh": {"Vzz_1e21_V_per_m2": 2.37, "asymmetry": 0.0}}}, "structure": {"cell": {"a": 2.866, "c": 11.511}, "sites": [["Ta", "1a", 0, 0, 0], ["Ta", "2g", 0, 0, 0.3339], ["Rh", "1d", 0.5, 0.5, 0.5], ["Ir", "2h", 0.5, 0.5, 0.1679]], "relaxed_in": "r²SCAN", "starting_structure": "a calculated one from the Alexandria database"}, "ground_state": {"method": "r²SCAN", "program": "our DFT code", "energy_above_hull_meV_per_atom": 28, "magnetic_order": "none"}, "notes_on_the_results": {"notes": ["At Ir, a coarser mesh of k-points changes the gradient by 14%.", "By Löwdin's projections, Ir's d orbitals hold 7.91 electrons, and dxy + dx²−y² − (dxz + dyz)/2 − dz² is +0.01, with z along the axis of Vzz. These counts move charge from anions to cations, so they compare only between sites with like neighbours, and to about 0.03 electron. A positive imbalance makes Vzz more positive, but uneven p orbitals, which aren't counted, often outweigh it.", "At Ta1, Ta2 and Rh, a coarser mesh of k-points may change the gradient by up to a quarter, or by 0.04 × 10²¹ V/m² where it is small."]}, "run_times": {"this_property": ["Our DFT code, r²SCAN single point with electric field gradients (6 atoms, 3,920 k-points, 800 eV cutoff): 49 s on 16 vCPUs (AMD EPYC).", "Our DFT code, r²SCAN single point with electric field gradients (6 atoms, 1,936 k-points, 800 eV cutoff): 81 s on 4 vCPUs (AMD EPYC).", "Our DFT code, r²SCAN single point (6 atoms, 864 k-points): 15 s on 4 vCPUs (AMD EPYC).", "Together these used 19 vCPU-minutes."]}}